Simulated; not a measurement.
{"material": "amorphous Sc₀.₆Si₀.₄O₁.₇ on 4H-SiC", "family": "amorphous insulators on GaN and silicon carbide", "design": {"channel": "4H-SiC", "host": "Sc", "guest": "Si", "share": 0.4, "nitrogen": 0}, "what": "one periodic stack of amorphous Sc₀.₆Si₀.₄O₁.₇ and 4H-SiC(0001), with two interfaces", "formula": "Sc24C120H24O80Si136", "method": "Quenched from the melt with the learned potential PET-MAD, and partly relaxed in r²SCAN with the channel's inner planes held. The barriers use this stack's line-up, HSE06 edges for the channel, and dielectric-dependent PBE0 edges for the vibrating glass. The channel is two mirrored halves, whose backs are capped with hydrogen and face each other across a gap.", "check_against_measurements": {"summary": "Barriers for holes were compared with 18 photoemission values from three groups, mostly of simple oxides on GaN. A change of insulator within one group's values was 0.63 eV off, against 1.03 eV for predicting no change, but among the metal oxides alone it was hardly better than predicting no change. Barriers for electrons failed the same check (1.6 eV off, no better than no change), and oxynitrides, the interface's own dipole and the other properties are unchecked.", "properties": {"barrier for holes": {"bar": "missed, with an error in a change of 0.63 eV, where 0.5 was allowed and predicting no change gives 1.03", "least_change_taken_as_resolved": "0.65 eV"}}, "failed": {"barrier for electrons": "an error in a change of 1.63 eV, against a bar of 0.50 and 1.60 for predicting no change"}}, "known_limit": "Against 12 measured cases on GaN and SiC, ten of this method's conduction edges were within about 0.8 eV, as often high as low. MgO's was about 3 eV too low, and that of an oxide of Al and Ti 1.5 eV too high. So a change in the barrier for electrons between insulators was no better than predicting none.", "caveats": ["By our own rule, a cell is partly crystallised if its cations' strongest Bragg peak is over half a perfect crystal's. Glassy ones have 0.15 to 0.4 of it, and some lie between.", "The hybrid's gaps of these glasses can miss those of real films by about 2 eV either way. Silica's is 9.9 eV against a measured 8.9 (Afanas'ev and Stesmans, 2000), and MgO's barriers on GaN are 2.3 eV for holes and 0.1 for electrons, against a measured 1.2 and 2.8 (Supardan and colleagues, 2019)."], "quench_ps": 13.8, "partly_crystallised": false, "strongest_bragg_peak_of_the_cations": 0.277, "barriers_ev": {"electrons": 1.11, "holes": 2.799}, "r2scan_gap_at_one_k_point_ev": 2.144, "largest_force_left_ev_angstrom": 0.089, "structure_from_learned_potential": {"lattice_angstrom": [[9.228, 5.328, 0.0], [-9.228, 5.328, 0.0], [0.0, 0.0, 47.796]], "sites_fractional": [["Si", 0.9989, 0.503, 0.5749], ["Si", 0.1658, 0.8342, 0.5741], ["Si", 0.999, 0.9997, 0.5736], ["Si", 0.1693, 0.3383, 0.5735], ["Si", 0.3331, 0.6715, 0.5736], ["Si", 0.332, 0.1684, 0.5751], ["Si", 0.5014, 0.5019, 0.5715], ["Si", 0.6645, 0.8376, 0.5745], ["Si", 0.5013, 0.0043, 0.5733], ["Si", 0.666, 0.3366, 0.5735], ["Si", 0.8319, 0.6687, 0.5739], ["Si", 0.8377, 0.1711, 0.5745], ["C", 0.1654, 0.6681, 0.5607], ["C", 0.332, 0.0023, 0.5609], ["C", 0.1669, 0.1692, 0.5608], ["C", 0.3341, 0.5042, 0.5601], ["C", 0.4995, 0.8362, 0.5601], ["C", 0.4983, 0.3324, 0.5601], ["C", 0.6677, 0.6716, 0.5604], ["C", 0.8327, 0.0021, 0.5608], ["C", 0.67, 0.1706, 0.5609], ["C", 0.833, 0.5026, 0.5603], ["C", 0.9998, 0.8339, 0.5606], ["C", 0.0021, 0.3378, 0.5608], ["Si", 0.1662, 0.6667, 0.5211], ["Si", 0.3327, 0.0005, 0.5212], ["Si", 0.1669, 0.1671, 0.5211], ["Si", 0.333, 0.5007, 0.5207], ["Si", 0.5, 0.8337, 0.5208], ["Si", 0.4993, 0.3323, 0.5207], ["Si", 0.6672, 0.6681, 0.5208], ["Si", 0.8329, 0.0004, 0.5212], ["Si", 0.6676, 0.1674, 0.5211], ["Si", 0.8335, 0.5005, 0.521], ["Si", 1.0, 0.8332, 0.521], ["Si", 0.0002, 0.3342, 0.5211], ["C", 0.1667, 0.5, 0.5076], ["C", 0.3333, 0.8333, 0.5076], ["C", 0.1667, 1.0, 0.5076], ["C", 0.3333, 0.3333, 0.5076], ["C", 0.5, 0.6667, 0.5076], ["C", 0.5, 0.1667, 0.5076], ["C", 0.6667, 0.5, 0.5076], ["C", 0.8333, 0.8333, 0.5076], ["C", 0.6667, 1.0, 0.5076], ["C", 0.8333, 0.3333, 0.5076], ["C", 0.0, 0.6667, 0.5076], ["C", 0.0, 0.1667, 0.5076], ["Si", 0.1667, 0.5, 0.468], ["Si", 0.3333, 0.8333, 0.468], ["Si", 0.1667, 1.0, 0.468], ["Si", 0.3333, 0.3333, 0.468], ["Si", 0.5, 0.6667, 0.468], ["Si", 0.5, 0.1667, 0.468], ["Si", 0.6667, 0.5, 0.468], ["Si", 0.8333, 0.8333, 0.468], ["Si", 0.6667, 1.0, 0.468], ["Si", 0.8333, 0.3333, 0.468], ["Si", 0.0, 0.6667, 0.468], ["Si", 0.0, 0.1667, 0.468], ["C", 0.1667, 0.6667, 0.4548], ["C", 0.3333, 0.0, 0.4548], ["C", 0.1667, 0.1667, 0.4548], ["C", 0.3333, 0.5, 0.4548], ["C", 0.5, 0.8333, 0.4548], ["C", 0.5, 0.3333, 0.4548], ["C", 0.6667, 0.6667, 0.4548], ["C", 0.8333, 0.0, 0.4548], ["C", 0.6667, 0.1667, 0.4548], ["C", 0.8333, 0.5, 0.4548], ["C", 0.0, 0.8333, 0.4548], ["C", 0.0, 0.3333, 0.4548], ["Si", 0.1667, 0.6667, 0.4153], ["Si", 0.3333, 0.0, 0.4153], ["Si", 0.1667, 0.1667, 0.4153], ["Si", 0.3333, 0.5, 0.4153], ["Si", 0.5, 0.8333, 0.4153], ["Si", 0.5, 0.3333, 0.4153], ["Si", 0.6667, 0.6667, 0.4153], ["Si", 0.8333, 0.0, 0.4153], ["Si", 0.6667, 0.1667, 0.4153], ["Si", 0.8333, 0.5, 0.4153], ["Si", 0.0, 0.8333, 0.4153], ["Si", 0.0, 0.3333, 0.4153], ["C", 1.0, 0.5, 0.4023], ["C", 0.1667, 0.8333, 0.4023], ["C", 0.0, 0.0, 0.4023], ["C", 0.1667, 0.3333, 0.4023], ["C", 0.3333, 0.6667, 0.4023], ["C", 0.3333, 0.1667, 0.4023], ["C", 0.5, 0.5, 0.4023], ["C", 0.6667, 0.8333, 0.4023], ["C", 0.5, 1.0, 0.4023], ["C", 0.6667, 0.3333, 0.4023], ["C", 0.8333, 0.6667, 0.4023], ["C", 0.8333, 0.1667, 0.4023], ["Si", 1.0, 0.5, 0.3626], ["Si", 0.1667, 0.8333, 0.3626], ["Si", 0.0, 0.0, 0.3626], ["Si", 0.1667, 0.3333, 0.3626], ["Si", 0.3333, 0.6667, 0.3626], ["Si", 0.3333, 0.1667, 0.3626], ["Si", 0.5, 0.5, 0.3626], ["Si", 0.6667, 0.8333, 0.3626], ["Si", 0.5, 1.0, 0.3626], ["Si", 0.6667, 0.3333, 0.3626], ["Si", 0.8333, 0.6667, 0.3626], ["Si", 0.8333, 0.1667, 0.3626], ["C", 0.1667, 0.6667, 0.3494], ["C", 0.3333, 0.0, 0.3494], ["C", 0.1667, 0.1667, 0.3494], ["C", 0.3333, 0.5, 0.3494], ["C", 0.5, 0.8333, 0.3494], ["C", 0.5, 0.3333, 0.3494], ["C", 0.6667, 0.6667, 0.3494], ["C", 0.8333, 0.0, 0.3494], ["C", 0.6667, 0.1667, 0.3494], ["C", 0.8333, 0.5, 0.3494], ["C", 0.0, 0.8333, 0.3494], ["C", 0.0, 0.3333, 0.3494], ["H", 0.1667, 0.6667, 0.3271], ["H", 0.3333, 0.0, 0.3271], ["H", 0.1667, 0.1667, 0.3271], ["H", 0.3333, 0.5, 0.3271], ["H", 0.5, 0.8333, 0.3271], ["H", 0.5, 0.3333, 0.3271], ["H", 0.6667, 0.6667, 0.3271], ["H", 0.8333, 0.0, 0.3271], ["H", 0.6667, 0.1667, 0.3271], ["H", 0.8333, 0.5, 0.3271], ["H", 0.0, 0.8333, 0.3271], ["H", 0.0, 0.3333, 0.3271], ["Si", 0.001, 0.4938, 0.0004], ["Si", 0.169, 0.8367, 0.9992], ["Si", 0.0037, 0.002, 0.0005], ["Si", 0.1674, 0.3308, 0.0021], ["Si", 0.3351, 0.6682, 0.0009], ["Si", 0.3342, 0.1711, 0.9978], ["Si", 0.502, 0.5012, 0.9992], ["Si", 0.6667, 0.832, 0.0007], ["Si", 0.5007, 0.9981, 0.0005], ["Si", 0.6658, 0.3361, 0.9982], ["Si", 0.839, 0.6707, 0.0003], ["Si", 0.8322, 0.1647, 0.0016], ["C", 0.1655, 0.665, 0.012], ["C", 0.3356, 0.0036, 0.0121], ["C", 0.17, 0.1676, 0.0139], ["C", 0.3343, 0.5006, 0.0128], ["C", 0.5008, 0.8328, 0.0145], ["C", 0.501, 0.3343, 0.0125], ["C", 0.6689, 0.6669, 0.0128], ["C", 0.8332, 0.9984, 0.0132], ["C", 0.666, 0.1683, 0.0123], ["C", 0.8358, 0.4988, 0.0122], ["C", 0.0037, 0.8358, 0.0135], ["C", 0.0006, 0.3313, 0.0145], ["Si", 0.1661, 0.6664, 0.0524], ["Si", 0.3336, 0.0012, 0.0521], ["Si", 0.1678, 0.1667, 0.0529], ["Si", 0.3339, 0.5002, 0.0527], ["Si", 0.5001, 0.8332, 0.0533], ["Si", 0.5, 0.3331, 0.0521], ["Si", 0.6669, 0.6666, 0.0525], ["Si", 0.8331, 0.9994, 0.0528], ["Si", 0.666, 0.1672, 0.0524], ["Si", 0.8336, 0.4995, 0.0523], ["Si", 0.0009, 0.8339, 0.0527], ["Si", 0.0, 0.3332, 0.0535], ["C", 0.1667, 0.5, 0.0657], ["C", 0.3333, 0.8333, 0.0657], ["C", 0.1667, 1.0, 0.0657], ["C", 0.3333, 0.3333, 0.0657], ["C", 0.5, 0.6667, 0.0657], ["C", 0.5, 0.1667, 0.0657], ["C", 0.6667, 0.5, 0.0657], ["C", 0.8333, 0.8333, 0.0657], ["C", 0.6667, 1.0, 0.0657], ["C", 0.8333, 0.3333, 0.0657], ["C", 0.0, 0.6667, 0.0657], ["C", 0.0, 0.1667, 0.0657], ["Si", 0.1667, 0.5, 0.1054], ["Si", 0.3333, 0.8333, 0.1054], ["Si", 0.1667, 1.0, 0.1054], ["Si", 0.3333, 0.3333, 0.1054], ["Si", 0.5, 0.6667, 0.1054], ["Si", 0.5, 0.1667, 0.1054], ["Si", 0.6667, 0.5, 0.1054], ["Si", 0.8333, 0.8333, 0.1054], ["Si", 0.6667, 1.0, 0.1054], ["Si", 0.8333, 0.3333, 0.1054], ["Si", 0.0, 0.6667, 0.1054], ["Si", 0.0, 0.1667, 0.1054], ["C", 0.1667, 0.6667, 0.1186], ["C", 0.3333, 0.0, 0.1186], ["C", 0.1667, 0.1667, 0.1186], ["C", 0.3333, 0.5, 0.1186], ["C", 0.5, 0.8333, 0.1186], ["C", 0.5, 0.3333, 0.1186], ["C", 0.6667, 0.6667, 0.1186], ["C", 0.8333, 0.0, 0.1186], ["C", 0.6667, 0.1667, 0.1186], ["C", 0.8333, 0.5, 0.1186], ["C", 0.0, 0.8333, 0.1186], ["C", 0.0, 0.3333, 0.1186], ["Si", 0.1667, 0.6667, 0.158], ["Si", 0.3333, 0.0, 0.158], ["Si", 0.1667, 0.1667, 0.158], ["Si", 0.3333, 0.5, 0.158], ["Si", 0.5, 0.8333, 0.158], ["Si", 0.5, 0.3333, 0.158], ["Si", 0.6667, 0.6667, 0.158], ["Si", 0.8333, 0.0, 0.158], ["Si", 0.6667, 0.1667, 0.158], ["Si", 0.8333, 0.5, 0.158], ["Si", 0.0, 0.8333, 0.158], ["Si", 0.0, 0.3333, 0.158], ["C", 1.0, 0.5, 0.1711], ["C", 0.1667, 0.8333, 0.1711], ["C", 0.0, 0.0, 0.1711], ["C", 0.1667, 0.3333, 0.1711], ["C", 0.3333, 0.6667, 0.1711], ["C", 0.3333, 0.1667, 0.1711], ["C", 0.5, 0.5, 0.1711], ["C", 0.6667, 0.8333, 0.1711], ["C", 0.5, 1.0, 0.1711], ["C", 0.6667, 0.3333, 0.1711], ["C", 0.8333, 0.6667, 0.1711], ["C", 0.8333, 0.1667, 0.1711], ["Si", 1.0, 0.5, 0.2107], ["Si", 0.1667, 0.8333, 0.2107], ["Si", 0.0, 0.0, 0.2107], ["Si", 0.1667, 0.3333, 0.2107], ["Si", 0.3333, 0.6667, 0.2107], ["Si", 0.3333, 0.1667, 0.2107], ["Si", 0.5, 0.5, 0.2107], ["Si", 0.6667, 0.8333, 0.2107], ["Si", 0.5, 1.0, 0.2107], ["Si", 0.6667, 0.3333, 0.2107], ["Si", 0.8333, 0.6667, 0.2107], ["Si", 0.8333, 0.1667, 0.2107], ["C", 0.1667, 0.6667, 0.2239], ["C", 0.3333, 0.0, 0.2239], ["C", 0.1667, 0.1667, 0.2239], ["C", 0.3333, 0.5, 0.2239], ["C", 0.5, 0.8333, 0.2239], ["C", 0.5, 0.3333, 0.2239], ["C", 0.6667, 0.6667, 0.2239], ["C", 0.8333, 0.0, 0.2239], ["C", 0.6667, 0.1667, 0.2239], ["C", 0.8333, 0.5, 0.2239], ["C", 0.0, 0.8333, 0.2239], ["C", 0.0, 0.3333, 0.2239], ["H", 0.1667, 0.6667, 0.2463], ["H", 0.3333, 0.0, 0.2463], ["H", 0.1667, 0.1667, 0.2463], ["H", 0.3333, 0.5, 0.2463], ["H", 0.5, 0.8333, 0.2463], ["H", 0.5, 0.3333, 0.2463], ["H", 0.6667, 0.6667, 0.2463], ["H", 0.8333, 0.0, 0.2463], ["H", 0.6667, 0.1667, 0.2463], ["H", 0.8333, 0.5, 0.2463], ["H", 0.0, 0.8333, 0.2463], ["H", 0.0, 0.3333, 0.2463], ["O", 0.1638, 0.8242, 0.6087], ["Si", 0.6271, 0.8253, 0.6422], ["O", 0.8595, 0.978, 0.8554], ["O", 0.286, 0.4842, 0.8743], ["O", 0.1876, 0.4988, 0.7151], ["O", 0.464, 0.8167, 0.9211], ["O", 0.2189, 0.4281, 0.7678], ["O", 0.9881, 0.5041, 0.6093], ["O", 0.9313, 0.0984, 0.8025], ["O", 0.6908, 0.0536, 0.9009], ["O", 0.7709, 0.9638, 0.657], ["O", 0.0445, 0.8987, 0.8199], ["O", 0.3873, 0.9307, 0.7978], ["Sc", 0.8933, 0.7526, 0.903], ["O", 0.4599, 0.9081, 0.8676], ["Si", 0.5161, 0.964, 0.8989], ["O", 0.9851, 0.0772, 0.7128], ["O", 0.657, 0.8463, 0.6086], ["Sc", 0.1773, 0.33, 0.6869], ["O", 0.1905, 0.7662, 0.6688], ["O", 0.1441, 0.32, 0.9673], ["Si", 0.9949, 0.3047, 0.9532], ["O", 0.3163, 0.3007, 0.9127], ["O", 0.6657, 0.3445, 0.6078], ["Sc", 0.0266, 0.161, 0.6295], ["Si", 0.5368, 0.2437, 0.7496], ["Sc", 0.363, 0.5273, 0.6292], ["O", 0.0834, 0.6705, 0.8241], ["O", 0.5935, 0.6637, 0.6496], ["O", 0.9712, 0.9673, 0.9116], ["O", 0.1669, 0.9732, 0.7064], ["Sc", 0.0511, 0.0918, 0.8326], ["Sc", 0.2132, 0.6941, 0.7935], ["O", 0.6881, 0.1649, 0.6612], ["Sc", 0.6918, 0.5934, 0.7807], ["O", 0.8216, 0.5002, 0.6522], ["O", 0.7291, 0.8127, 0.7948], ["Si", 0.0931, 0.8164, 0.6893], ["O", 0.9646, 0.2806, 0.7401], ["Sc", 0.6502, 0.5113, 0.6358], ["O", 0.8467, 0.1792, 0.9674], ["Si", 0.9738, 0.7269, 0.8303], ["O", 0.8521, 0.6745, 0.9668], ["Sc", 0.2412, 0.8205, 0.9291], ["O", 0.8118, 0.6331, 0.8158], ["O", 0.9653, 0.2371, 0.6661], ["Si", 0.8733, 0.1139, 0.7297], ["Sc", 0.7665, 0.7879, 0.8372], ["O", 0.4883, 0.4686, 0.8053], ["Si", 0.1117, 0.4362, 0.745], ["O", 0.2552, 0.2581, 0.721], ["Sc", 0.4019, 0.5378, 0.8392], ["O", 0.3525, 0.6901, 0.9664], ["O", 0.9962, 0.4589, 0.9637], ["Sc", 0.3478, 0.8827, 0.6323], ["O", 0.1816, 0.842, 0.9655], ["O", 0.6676, 0.354, 0.9636], ["O", 0.3961, 0.0029, 0.9118], ["O", 0.6266, 0.1786, 0.7671], ["Sc", 0.8117, 0.3338, 0.632], ["O", 0.3815, 0.1507, 0.7662], ["O", 0.4033, 0.344, 0.8595], ["O", 0.4718, 0.3502, 0.6526], ["Si", 0.5506, 0.0811, 0.7949], ["Sc", 0.3203, 0.3133, 0.7673], ["O", 0.4986, 0.0045, 0.6069], ["Sc", 0.1383, 0.1376, 0.9374], ["O", 0.2466, 0.1849, 0.809], ["O", 0.1964, 0.1914, 0.6562], ["O", 0.558, 0.183, 0.8203], ["O", 0.333, 0.6742, 0.6081], ["O", 0.6456, 0.8282, 0.966], ["Sc", 0.9836, 0.6825, 0.6352], ["O", 0.5024, 0.499, 0.6053], ["O", 0.4981, 0.5005, 0.9654], ["Si", 0.2751, 0.3316, 0.8811], ["O", 0.0281, 0.696, 0.9179], ["Sc", 0.4489, 0.2852, 0.8243], ["O", 0.4815, 0.8274, 0.6547], ["O", 0.3266, 0.1665, 0.6096], ["O", 0.0078, 0.253, 0.9225], ["O", 0.0654, 0.5507, 0.7592], ["Si", 0.3443, 0.1923, 0.6438], ["Sc", 0.2034, 0.9941, 0.7856], ["Si", 0.7968, 0.112, 0.6722], ["O", 0.9735, 0.7993, 0.6676], ["O", 0.7856, 0.0047, 0.7547], ["Sc", 0.8922, 0.0824, 0.8924], ["O", 0.8589, 0.1868, 0.6089], ["Sc", 0.5063, 0.068, 0.6899], ["O", 0.3308, 0.1892, 0.9635], ["Si", 0.1355, 0.085, 0.7241], ["O", 0.3438, 0.6621, 0.8173], ["O", 0.5389, 0.2143, 0.7173], ["Si", 0.7836, 0.9836, 0.7881], ["Si", 0.5036, 0.8289, 0.954], ["O", 0.5587, 0.4043, 0.7573], ["O", 0.3698, 0.0628, 0.6568], ["O", 0.854, 0.6268, 0.7567], ["Sc", 0.4944, 0.8519, 0.8326], ["O", 0.1144, 0.0625, 0.7576], ["O", 0.5057, 0.9743, 0.9664], ["Si", 0.0141, 0.6704, 0.7481], ["O", 0.714, 0.5403, 0.9173], ["O", 0.9137, 0.7359, 0.8618], ["Sc", 0.852, 0.531, 0.9429], ["O", 0.2849, 0.5096, 0.6667], ["O", 0.8275, 0.6663, 0.6083], ["Sc", 0.3165, 0.6979, 0.6892], ["O", 0.016, 0.0154, 0.9672], ["O", 0.5721, 0.7241, 0.849], ["O", 0.4177, 0.8788, 0.7081], ["O", 0.1154, 0.1987, 0.871], ["O", 0.7562, 0.0905, 0.7056], ["O", 0.9977, 0.9996, 0.6074], ["O", 0.0477, 0.6984, 0.7151], ["Sc", 0.5108, 0.3797, 0.9376], ["O", 0.1344, 0.8009, 0.7677], ["O", 0.6508, 0.0044, 0.8027], ["O", 0.179, 0.3453, 0.6084]]}, "structure_after_r2scan": {"lattice_angstrom": [[9.228, 5.328, 0.0], [-9.228, 5.328, 0.0], [0.0, 0.0, 47.796]], "sites_fractional": [["Si", 0.9973, 0.5002, 0.5742], ["Si", 0.1649, 0.832, 0.5737], ["Si", 0.9981, 0.9976, 0.5732], ["Si", 0.1674, 0.3354, 0.5731], ["Si", 0.3318, 0.6696, 0.573], ["Si", 0.3312, 0.1662, 0.5746], ["Si", 0.5005, 0.4996, 0.5714], ["Si", 0.6634, 0.8347, 0.574], ["Si", 0.5, 0.0018, 0.5732], ["Si", 0.6645, 0.3344, 0.5729], ["Si", 0.8305, 0.6662, 0.5735], ["Si", 0.8364, 0.1683, 0.574], ["C", 0.1642, 0.666, 0.5604], ["C", 0.3313, 0.0005, 0.5608], ["C", 0.166, 0.1671, 0.5607], ["C", 0.3332, 0.5021, 0.5602], ["C", 0.4989, 0.8345, 0.56], ["C", 0.4972, 0.3308, 0.56], ["C", 0.6663, 0.6693, 0.5603], ["C", 0.8315, 0.9996, 0.5607], ["C", 0.6685, 0.1683, 0.5609], ["C", 0.8318, 0.5005, 0.5601], ["C", 0.9989, 0.832, 0.5606], ["C", 0.0008, 0.3354, 0.5605], ["Si", 0.1659, 0.6663, 0.5209], ["Si", 0.3326, 0.0001, 0.5211], ["Si", 0.1668, 0.1667, 0.521], ["Si", 0.3329, 0.5003, 0.5206], ["Si", 0.4999, 0.8334, 0.5208], ["Si", 0.4992, 0.3321, 0.5206], ["Si", 0.667, 0.6676, 0.5208], ["Si", 0.8326, 0.9999, 0.521], ["Si", 0.6674, 0.1669, 0.5211], ["Si", 0.8333, 0.5001, 0.5208], ["Si", 0.9999, 0.8328, 0.5209], ["Si", 0.0, 0.3338, 0.521], ["C", 0.1667, 0.5, 0.5076], ["C", 0.3333, 0.8333, 0.5076], ["C", 0.1667, 1.0, 0.5076], ["C", 0.3333, 0.3333, 0.5076], ["C", 0.5, 0.6667, 0.5076], ["C", 0.5, 0.1667, 0.5076], ["C", 0.6667, 0.5, 0.5076], ["C", 0.8333, 0.8333, 0.5076], ["C", 0.6667, 1.0, 0.5076], ["C", 0.8333, 0.3333, 0.5076], ["C", 0.0, 0.6667, 0.5076], ["C", 0.0, 0.1667, 0.5076], ["Si", 0.1667, 0.5, 0.468], ["Si", 0.3333, 0.8333, 0.468], ["Si", 0.1667, 1.0, 0.468], ["Si", 0.3333, 0.3333, 0.468], ["Si", 0.5, 0.6667, 0.468], ["Si", 0.5, 0.1667, 0.468], ["Si", 0.6667, 0.5, 0.468], ["Si", 0.8333, 0.8333, 0.468], ["Si", 0.6667, 1.0, 0.468], ["Si", 0.8333, 0.3333, 0.468], ["Si", 0.0, 0.6667, 0.468], ["Si", 0.0, 0.1667, 0.468], ["C", 0.1667, 0.6667, 0.4548], ["C", 0.3333, 0.0, 0.4548], ["C", 0.1667, 0.1667, 0.4548], ["C", 0.3333, 0.5, 0.4548], ["C", 0.5, 0.8333, 0.4548], ["C", 0.5, 0.3333, 0.4548], ["C", 0.6667, 0.6667, 0.4548], ["C", 0.8333, 0.0, 0.4548], ["C", 0.6667, 0.1667, 0.4548], ["C", 0.8333, 0.5, 0.4548], ["C", 0.0, 0.8333, 0.4548], ["C", 0.0, 0.3333, 0.4548], ["Si", 0.1667, 0.6667, 0.4153], ["Si", 0.3333, 0.0, 0.4153], ["Si", 0.1667, 0.1667, 0.4153], ["Si", 0.3333, 0.5, 0.4153], ["Si", 0.5, 0.8333, 0.4153], ["Si", 0.5, 0.3333, 0.4153], ["Si", 0.6667, 0.6667, 0.4153], ["Si", 0.8333, 0.0, 0.4153], ["Si", 0.6667, 0.1667, 0.4153], ["Si", 0.8333, 0.5, 0.4153], ["Si", 0.0, 0.8333, 0.4153], ["Si", 0.0, 0.3333, 0.4153], ["C", 1.0, 0.5, 0.4023], ["C", 0.1667, 0.8333, 0.4023], ["C", 0.0, 0.0, 0.4023], ["C", 0.1667, 0.3333, 0.4023], ["C", 0.3333, 0.6667, 0.4023], ["C", 0.3333, 0.1667, 0.4023], ["C", 0.5, 0.5, 0.4023], ["C", 0.6667, 0.8333, 0.4023], ["C", 0.5, 1.0, 0.4023], ["C", 0.6667, 0.3333, 0.4023], ["C", 0.8333, 0.6667, 0.4023], ["C", 0.8333, 0.1667, 0.4023], ["Si", 1.0, 0.5, 0.3626], ["Si", 0.1667, 0.8333, 0.3626], ["Si", 0.0, 0.0, 0.3626], ["Si", 0.1667, 0.3333, 0.3626], ["Si", 0.3333, 0.6667, 0.3626], ["Si", 0.3333, 0.1667, 0.3626], ["Si", 0.5, 0.5, 0.3626], ["Si", 0.6667, 0.8333, 0.3626], ["Si", 0.5, 1.0, 0.3626], ["Si", 0.6667, 0.3333, 0.3626], ["Si", 0.8333, 0.6667, 0.3626], ["Si", 0.8333, 0.1667, 0.3626], ["C", 0.1667, 0.6667, 0.3494], ["C", 0.3333, 0.0, 0.3494], ["C", 0.1667, 0.1667, 0.3494], ["C", 0.3333, 0.5, 0.3494], ["C", 0.5, 0.8333, 0.3494], ["C", 0.5, 0.3333, 0.3494], ["C", 0.6667, 0.6667, 0.3494], ["C", 0.8333, 0.0, 0.3494], ["C", 0.6667, 0.1667, 0.3494], ["C", 0.8333, 0.5, 0.3494], ["C", 0.0, 0.8333, 0.3494], ["C", 0.0, 0.3333, 0.3494], ["H", 0.1667, 0.6667, 0.3271], ["H", 0.3333, 0.0, 0.3271], ["H", 0.1667, 0.1667, 0.3271], ["H", 0.3333, 0.5, 0.3271], ["H", 0.5, 0.8333, 0.3271], ["H", 0.5, 0.3333, 0.3271], ["H", 0.6667, 0.6667, 0.3271], ["H", 0.8333, 0.0, 0.3271], ["H", 0.6667, 0.1667, 0.3271], ["H", 0.8333, 0.5, 0.3271], ["H", 0.0, 0.8333, 0.3271], ["H", 0.0, 0.3333, 0.3271], ["Si", 0.0001, 0.4918, 0.0001], ["Si", 0.1675, 0.8353, 0.9991], ["Si", 0.0013, 0.9995, 0.0005], ["Si", 0.1659, 0.3289, 0.0017], ["Si", 0.3336, 0.667, 0.0007], ["Si", 0.333, 0.1688, 0.998], ["Si", 0.5006, 0.4997, 0.999], ["Si", 0.6663, 0.8304, 0.0008], ["Si", 0.5001, 0.9966, 0.0002], ["Si", 0.6641, 0.3337, 0.9984], ["Si", 0.8379, 0.6691, 0.9998], ["Si", 0.8312, 0.1631, 0.0014], ["C", 0.1644, 0.6637, 0.0118], ["C", 0.3351, 0.0017, 0.0119], ["C", 0.1684, 0.1658, 0.0137], ["C", 0.3328, 0.4993, 0.0124], ["C", 0.4998, 0.8312, 0.0143], ["C", 0.4997, 0.3331, 0.0125], ["C", 0.6681, 0.6653, 0.0127], ["C", 0.832, 0.9973, 0.0132], ["C", 0.6651, 0.1666, 0.0122], ["C", 0.8349, 0.4974, 0.0119], ["C", 0.0022, 0.8339, 0.0134], ["C", 0.9997, 0.3299, 0.0143], ["Si", 0.1657, 0.6659, 0.0523], ["Si", 0.3336, 0.0009, 0.052], ["Si", 0.1675, 0.1664, 0.0528], ["Si", 0.3335, 0.4999, 0.0525], ["Si", 0.4999, 0.8328, 0.0532], ["Si", 0.4998, 0.3329, 0.0521], ["Si", 0.6669, 0.6663, 0.0524], ["Si", 0.8329, 0.9991, 0.0528], ["Si", 0.6658, 0.1668, 0.0524], ["Si", 0.8336, 0.4993, 0.0522], ["Si", 0.0006, 0.8336, 0.0526], ["Si", 0.9999, 0.3329, 0.0533], ["C", 0.1667, 0.5, 0.0657], ["C", 0.3333, 0.8333, 0.0657], ["C", 0.1667, 1.0, 0.0657], ["C", 0.3333, 0.3333, 0.0657], ["C", 0.5, 0.6667, 0.0657], ["C", 0.5, 0.1667, 0.0657], ["C", 0.6667, 0.5, 0.0657], ["C", 0.8333, 0.8333, 0.0657], ["C", 0.6667, 1.0, 0.0657], ["C", 0.8333, 0.3333, 0.0657], ["C", 0.0, 0.6667, 0.0657], ["C", 0.0, 0.1667, 0.0657], ["Si", 0.1667, 0.5, 0.1054], ["Si", 0.3333, 0.8333, 0.1054], ["Si", 0.1667, 1.0, 0.1054], ["Si", 0.3333, 0.3333, 0.1054], ["Si", 0.5, 0.6667, 0.1054], ["Si", 0.5, 0.1667, 0.1054], ["Si", 0.6667, 0.5, 0.1054], ["Si", 0.8333, 0.8333, 0.1054], ["Si", 0.6667, 1.0, 0.1054], ["Si", 0.8333, 0.3333, 0.1054], ["Si", 0.0, 0.6667, 0.1054], ["Si", 0.0, 0.1667, 0.1054], ["C", 0.1667, 0.6667, 0.1186], ["C", 0.3333, 0.0, 0.1186], ["C", 0.1667, 0.1667, 0.1186], ["C", 0.3333, 0.5, 0.1186], ["C", 0.5, 0.8333, 0.1186], ["C", 0.5, 0.3333, 0.1186], ["C", 0.6667, 0.6667, 0.1186], ["C", 0.8333, 0.0, 0.1186], ["C", 0.6667, 0.1667, 0.1186], ["C", 0.8333, 0.5, 0.1186], ["C", 0.0, 0.8333, 0.1186], ["C", 0.0, 0.3333, 0.1186], ["Si", 0.1667, 0.6667, 0.158], ["Si", 0.3333, 0.0, 0.158], ["Si", 0.1667, 0.1667, 0.158], ["Si", 0.3333, 0.5, 0.158], ["Si", 0.5, 0.8333, 0.158], ["Si", 0.5, 0.3333, 0.158], ["Si", 0.6667, 0.6667, 0.158], ["Si", 0.8333, 0.0, 0.158], ["Si", 0.6667, 0.1667, 0.158], ["Si", 0.8333, 0.5, 0.158], ["Si", 0.0, 0.8333, 0.158], ["Si", 0.0, 0.3333, 0.158], ["C", 1.0, 0.5, 0.1711], ["C", 0.1667, 0.8333, 0.1711], ["C", 0.0, 0.0, 0.1711], ["C", 0.1667, 0.3333, 0.1711], ["C", 0.3333, 0.6667, 0.1711], ["C", 0.3333, 0.1667, 0.1711], ["C", 0.5, 0.5, 0.1711], ["C", 0.6667, 0.8333, 0.1711], ["C", 0.5, 1.0, 0.1711], ["C", 0.6667, 0.3333, 0.1711], ["C", 0.8333, 0.6667, 0.1711], ["C", 0.8333, 0.1667, 0.1711], ["Si", 1.0, 0.5, 0.2107], ["Si", 0.1667, 0.8333, 0.2107], ["Si", 0.0, 0.0, 0.2107], ["Si", 0.1667, 0.3333, 0.2107], ["Si", 0.3333, 0.6667, 0.2107], ["Si", 0.3333, 0.1667, 0.2107], ["Si", 0.5, 0.5, 0.2107], ["Si", 0.6667, 0.8333, 0.2107], ["Si", 0.5, 1.0, 0.2107], ["Si", 0.6667, 0.3333, 0.2107], ["Si", 0.8333, 0.6667, 0.2107], ["Si", 0.8333, 0.1667, 0.2107], ["C", 0.1667, 0.6667, 0.2239], ["C", 0.3333, 0.0, 0.2239], ["C", 0.1667, 0.1667, 0.2239], ["C", 0.3333, 0.5, 0.2239], ["C", 0.5, 0.8333, 0.2239], ["C", 0.5, 0.3333, 0.2239], ["C", 0.6667, 0.6667, 0.2239], ["C", 0.8333, 0.0, 0.2239], ["C", 0.6667, 0.1667, 0.2239], ["C", 0.8333, 0.5, 0.2239], ["C", 0.0, 0.8333, 0.2239], ["C", 0.0, 0.3333, 0.2239], ["H", 0.1667, 0.6667, 0.2463], ["H", 0.3333, 0.0, 0.2463], ["H", 0.1667, 0.1667, 0.2463], ["H", 0.3333, 0.5, 0.2463], ["H", 0.5, 0.8333, 0.2463], ["H", 0.5, 0.3333, 0.2463], ["H", 0.6667, 0.6667, 0.2463], ["H", 0.8333, 0.0, 0.2463], ["H", 0.6667, 0.1667, 0.2463], ["H", 0.8333, 0.5, 0.2463], ["H", 0.0, 0.8333, 0.2463], ["H", 0.0, 0.3333, 0.2463], ["O", 0.1629, 0.8203, 0.6085], ["Si", 0.6269, 0.8175, 0.6419], ["O", 0.869, 0.9598, 0.8536], ["O", 0.2933, 0.4773, 0.8764], ["O", 0.1977, 0.4916, 0.7152], ["O", 0.472, 0.8113, 0.9209], ["O", 0.2234, 0.4096, 0.767], ["O", 0.9844, 0.4983, 0.6087], ["O", 0.9408, 0.0885, 0.802], ["O", 0.6848, 0.0424, 0.8964], ["O", 0.7694, 0.9586, 0.6565], ["O", 0.0783, 0.9016, 0.8217], ["O", 0.3892, 0.9134, 0.7964], ["Sc", 0.8959, 0.7443, 0.9034], ["O", 0.4391, 0.8842, 0.8678], ["Si", 0.5094, 0.9498, 0.898], ["O", 0.9648, 0.0344, 0.7133], ["O", 0.655, 0.8389, 0.6083], ["Sc", 0.1766, 0.323, 0.6858], ["O", 0.191, 0.7511, 0.669], ["O", 0.1417, 0.315, 0.9668], ["Si", 0.9928, 0.2992, 0.9527], ["O", 0.3097, 0.2819, 0.912], ["O", 0.6634, 0.3402, 0.6073], ["Sc", 0.0224, 0.1557, 0.629], ["Si", 0.5342, 0.2259, 0.75], ["Sc", 0.356, 0.5213, 0.6277], ["O", 0.1021, 0.6651, 0.8263], ["O", 0.5967, 0.6586, 0.65], ["O", 0.9717, 0.961, 0.9107], ["O", 0.163, 0.9513, 0.7061], ["Sc", 0.0613, 0.0825, 0.8321], ["Sc", 0.2177, 0.6758, 0.7942], ["O", 0.6869, 0.1591, 0.6617], ["Sc", 0.7019, 0.5848, 0.7828], ["O", 0.8188, 0.4916, 0.6516], ["O", 0.7349, 0.803, 0.7957], ["Si", 0.0895, 0.7942, 0.6893], ["O", 0.975, 0.2625, 0.7378], ["Sc", 0.6477, 0.5049, 0.6356], ["O", 0.8451, 0.176, 0.9672], ["Si", 0.9967, 0.7285, 0.8315], ["O", 0.8508, 0.6709, 0.9662], ["Sc", 0.2401, 0.8057, 0.9306], ["O", 0.8457, 0.6431, 0.8137], ["O", 0.9642, 0.2274, 0.6672], ["Si", 0.8696, 0.0935, 0.7296], ["Sc", 0.7636, 0.7614, 0.8378], ["O", 0.5505, 0.5009, 0.8154], ["Si", 0.1173, 0.4208, 0.7443], ["O", 0.2372, 0.2299, 0.7194], ["Sc", 0.4143, 0.5347, 0.8421], ["O", 0.3501, 0.6908, 0.9658], ["O", 0.9952, 0.4546, 0.9631], ["Sc", 0.3465, 0.8742, 0.6317], ["O", 0.1785, 0.8425, 0.9654], ["O", 0.6631, 0.3481, 0.9636], ["O", 0.3913, 0.9881, 0.912], ["O", 0.623, 0.1602, 0.7673], ["Sc", 0.8072, 0.3268, 0.6311], ["O", 0.3671, 0.1096, 0.7579], ["O", 0.3807, 0.3167, 0.8572], ["O", 0.4728, 0.3402, 0.6529], ["Si", 0.5515, 0.0641, 0.7952], ["Sc", 0.2929, 0.2674, 0.7632], ["O", 0.4959, 0.9998, 0.6069], ["Sc", 0.1325, 0.1274, 0.9377], ["O", 0.2635, 0.1819, 0.8043], ["O", 0.1953, 0.1863, 0.6555], ["O", 0.5498, 0.1648, 0.8198], ["O", 0.3304, 0.6718, 0.6076], ["O", 0.6456, 0.8253, 0.9661], ["Sc", 0.9808, 0.6729, 0.6337], ["O", 0.4998, 0.4955, 0.6053], ["O", 0.4958, 0.497, 0.9651], ["Si", 0.268, 0.3174, 0.881], ["O", 0.0284, 0.6864, 0.9185], ["Sc", 0.4618, 0.2882, 0.8225], ["O", 0.4804, 0.817, 0.654], ["O", 0.3266, 0.1639, 0.6092], ["O", 0.0016, 0.2433, 0.922], ["O", 0.0646, 0.5281, 0.7593], ["Si", 0.3425, 0.1857, 0.6433], ["Sc", 0.2127, 0.9755, 0.7844], ["Si", 0.794, 0.104, 0.6726], ["O", 0.9705, 0.7807, 0.6679], ["O", 0.7812, 0.9943, 0.7558], ["Sc", 0.8922, 0.0718, 0.8905], ["O", 0.8574, 0.1821, 0.6086], ["Sc", 0.5048, 0.0737, 0.6897], ["O", 0.3302, 0.1863, 0.9636], ["Si", 0.1212, 0.0556, 0.7232], ["O", 0.3569, 0.6504, 0.817], ["O", 0.5626, 0.2306, 0.7175], ["Si", 0.7883, 0.9733, 0.789], ["Si", 0.5054, 0.8275, 0.9541], ["O", 0.5371, 0.3689, 0.7655], ["O", 0.3646, 0.0545, 0.6565], ["O", 0.845, 0.5927, 0.7558], ["Sc", 0.4983, 0.8414, 0.834], ["O", 0.1089, 0.0414, 0.7572], ["O", 0.5064, 0.9727, 0.966], ["Si", 0.0093, 0.6445, 0.7484], ["O", 0.7159, 0.5345, 0.9165], ["O", 0.9214, 0.7257, 0.862], ["Sc", 0.8474, 0.5227, 0.9432], ["O", 0.2834, 0.5026, 0.6658], ["O", 0.825, 0.6606, 0.6079], ["Sc", 0.3272, 0.6956, 0.6886], ["O", 0.0091, 0.0092, 0.9671], ["O", 0.5788, 0.7255, 0.8522], ["O", 0.4233, 0.882, 0.7063], ["O", 0.1052, 0.1941, 0.8701], ["O", 0.7542, 0.0782, 0.706], ["O", 0.9973, 0.9974, 0.6071], ["O", 0.0464, 0.6786, 0.7157], ["Sc", 0.5027, 0.3674, 0.9388], ["O", 0.1241, 0.7744, 0.7689], ["O", 0.6565, 0.9947, 0.8041], ["O", 0.1754, 0.3406, 0.608]]}, "definitions": "The barrier for holes is the channel's valence edge less the insulator's, and that for electrons is the insulator's conduction edge less the channel's. By our own rule, the glass's valence edge passes over one filled level for every 20 anions, which in oxides usually puts it 0.2 to 0.7 eV under the highest, and with nitrogen can put it further. Its conduction edge passes over up to as many empty levels that are spread over fewer than ten atoms.", "run_times": ["r²SCAN and HSE06 on the channel's crystal (8 atoms): 8 s on 16 vCPUs (Intel Xeon).", "melt, quench and vibrations of the glass with PET-MAD, 6 runs (108 atoms): 976 to 2,361 s each on 4 vCPUs (AMD EPYC, Intel Xeon).", "r²SCAN relaxation of the glass in the DFT code, 6 runs (108 atoms): 105 to 557 s each on 16 vCPUs (AMD EPYC, Intel Xeon).", "levels of the glass in the DFT code, once with HSE06 and twice with dielectric-dependent PBE0, 6 runs (108 atoms): 223 to 431 s each on 16 vCPUs (AMD EPYC).", "melt and quench of the insulator on the channel with PET-MAD, 10 runs (288 atoms): 1,111 to 1,510 s each on 16 vCPUs (AMD EPYC).", "r²SCAN relaxation of the stack in the DFT code, 10 runs (384 atoms): 168 to 946 s each on 16 vCPUs (AMD EPYC, Intel Xeon)."]}